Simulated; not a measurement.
{"formula": "Mo2O2(PO4)(P2O7)", "space_group": "Cc", "property": "orbital make-up of the electronic states", "method": {"name": "r²SCAN+U (U = 2.7 eV on Mo), with Löwdin's projections of the states", "program": "our DFT code", "known_error": "In our tests on eleven compounds of Cr to Ni, VASP's U, which acts on other orbitals than our DFT code's, gave the d states 1 to 9 points more of the valence edge, in one made the lowest empty state another band's, and moved the d states' centre up by up to 0.4 eV and the anion's p down by up to 0.6 in the five where those were compared, while another choice of orbitals often changes a share by 10 to 60% of itself."}, "notes": ["Our DFT code projects the states on free atoms' orbitals, made orthogonal by Löwdin's method, and our own script averages over energy, so counts and shares are approximate.", "A shell's centre is the mean energy of the middle 80% of its filled states, over all its element's atoms, and its marks are the means around their 10% and 90% points. Its count includes its share of the bonds, so a formally empty shell has one too.", "What a shell has below the lowest energy that is counted, as in the 2s bands of N, O and F, is left out, so its count can be short.", "Energies are from the valence-band top, and states are counted down to −12 eV. A shell may have gaps between its marks, so its centre is a mean and needn't be a level. Weight in a distant band can pull a mark far out, and the centre too.", "The U lowers the filled states of the shell that it acts on and raises the empty ones, so these figures depend on its size.", "The shares of the highest filled and the lowest empty state are means over any states that are degenerate with them. Those within 0.3 eV can differ, since a flatter band nearby can outweigh that state.", "The rest of the states lies in shells that aren't named, such as most elements' outer s, or in no orbital, as between the atoms. Most metals' empty p shells aren't projected on, so their neighbours' counts and shares take in part of that weight.", "The remaining notes are on the crystal's structure and ground state.", "The gap in r²SCAN+U may be too narrow, but a U on Mo or W can also open a gap in a crystal that is really a metal.", "r²SCAN+U can choose the wrong magnetic order, or give one to a crystal that really has none.", "A U can give moments to a compound with one d electron that really has none, as it does the metal SrVO₃, and VO₂, whose ions really pair."], "caution": "The crystal's structure or ground state is in some doubt; see the notes after the results.", "structure": {"cell": {"a": 10.659, "b": 14.664, "c": 8.836, "beta": 126.01}, "sites": [["Mo", "4a", 0, 0.0895, 0], ["Mo", "4a", 0.0079, 0.4092, 0.6561], ["P", "4a", 0.1992, 0.2123, 0.8934], ["P", "4a", 0.253, 0.4921, 0.5808], ["P", "4a", 0.3075, 0.2107, 0.2693], ["O", "4a", 0.0819, 0.1405, 0.8579], ["O", "4a", 0.0908, 0.0099, 0.557], ["O", "4a", 0.1199, 0.4317, 0.5518], ["O", "4a", 0.1433, 0.2811, 0.7434], ["O", "4a", 0.1673, 0.1603, 0.232], ["O", "4a", 0.1811, 0.4506, 0.9004], ["O", "4a", 0.2517, 0.2648, 0.0806], ["O", "4a", 0.3061, 0.4461, 0.245], ["O", "4a", 0.3501, 0.1636, 0.9463], ["O", "4a", 0.3786, 0.2778, 0.4242], ["O", "4a", 0.3805, 0.4319, 0.6099], ["O", "4a", 0.4097, 0.0065, 0.5937], ["O", "4a", 0.4262, 0.1411, 0.2891]], "relaxed_in": "r²SCAN+U (U = 2.7 eV on Mo)", "starting_structure": "a calculated one from the Alexandria database"}, "values": {"filled_shells": {"Mo 4d": {"electrons_per_atom": 3.4, "centre_eV": -4.96, "lower_mark_eV": -8.0, "upper_mark_eV": -1.8}, "P 3p": {"electrons_per_atom": 1.0, "centre_eV": -6.27, "lower_mark_eV": -8.9, "upper_mark_eV": -2.9}, "O 2p": {"electrons_per_atom": 4.9, "centre_eV": -3.87, "lower_mark_eV": -7.6, "upper_mark_eV": -1.7}}, "shares_within_0.3_eV_of_the_valence_band_top_percent": {"Mo 4d": 51, "O 2p": 44, "P 3p": 2, "the rest": 4}, "shares_within_0.3_eV_of_the_conduction_band_bottom_percent": {"Mo 4d": 65, "O 2p": 28, "P 3p": 2, "the rest": 5}, "shares_of_the_highest_filled_state_percent": {"Mo 4d": 50, "O 2p": 46, "P 3p": 1, "the rest": 4}, "shares_of_the_lowest_empty_state_percent": {"Mo 4d": 65, "O 2p": 28, "P 3p": 2, "the rest": 4}, "other_spins_edge_below_the_valence_band_top_eV": 1.05, "other_spins_edge_above_the_conduction_band_bottom_eV": 0.07, "top_and_bottom_have_opposite_spins": false}, "ground_state": {"method": "r²SCAN+U", "program": "our DFT code", "energy_above_hull_meV_per_atom": 10, "magnetic_order": "ferromagnetic", "kind_of_order_is_decided_in_this_method": false}, "notes_on_the_results": {"notes": ["The remaining notes are on the crystal's structure and ground state.", "The crystal lies 10 meV per atom above another structure of this formula, one from the Materials Project in space group P2_1/c.", "The magnetic order is undecided, since the lowest states are too close to rank with confidence.", "The electrons with a U may settle in several states, and this is the lowest that a search found in this cell."]}, "run_times": {"this_property": ["Our DFT code, r²SCAN+U single point with density of states (36 atoms, 4×4×4 k-mesh, 8×8×8 k-mesh for the density of states, spin-polarised): 11 min on 16 vCPUs (Intel Xeon)."]}}